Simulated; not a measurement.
{"formula": "Ti2Ta2C3", "space_group": "C2/m", "property": "Bader charges", "method": {"name": "r²SCAN, with Bader's analysis of the density", "program": "our DFT code", "known_error": "In our tests on over 100 crystals, our DFT code's and VASP's mean charges of an element differed by 0.01 e in the median, and by about 0.3 e at most, in perchlorates, where our DFT code's match a calculation with all the electrons."}, "notes": ["Sites are numbered by element in the order of the structure's list, and are given only where an element's atoms differ by 0.05 e or more.", "A Bader charge is not an oxidation state: in a salt it's usually smaller, and in an alloy it also counts how the atoms share the space.", "Our own script averages the atoms' charges, and gives any maximum of the density on a bond between two like atoms of a non-metal or metalloid to those atoms.", "Electrons between the atoms, as in an electride, count as an atom's unless the density has a maximum there.", "The values leave out spin–orbit coupling."], "structure": {"cell": {"a": 10.176, "b": 3.112, "c": 5.352, "beta": 99.86}, "sites": [["Ti", "4i", 0.3739, 0, 0.1131], ["Ta", "4i", 0.1303, 0, 0.366], ["C", "2a", 0, 0, 0], ["C", "4i", 0.2509, 0, 0.7519]], "relaxed_in": "r²SCAN", "starting_structure": "a calculated one from the Alexandria database"}, "values": {"mean_charges_e": {"Ti": 1.64, "Ta": 1.34, "C": -1.98}, "charges_of_unlike_sites_e": {"C1": -2.02, "C2": -1.97}, "mean_basin_volumes_Å3": {"Ti": 8.7, "Ta": 14.8, "C": 12.1}}, "ground_state": {"method": "r²SCAN", "program": "our DFT code", "energy_above_hull_meV_per_atom": 50, "magnetic_order": "none"}, "notes_on_the_results": {"notes": ["The remaining notes are on the crystal's structure and ground state.", "Another structure of this formula, one from Alexandria in space group C2/m too but with its atoms arranged differently, lies 29 meV per atom below the crystal."]}, "run_times": {"this_property": ["Our DFT code, r²SCAN single point with Bader charges (7 atoms, 1,024 k-points): 29 s on 4 vCPUs (AMD EPYC)."]}}